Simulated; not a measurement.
{"material": "amorphous SiO₂/largely crystalline HfO₂ with an oxide layer of 75% V and 25% Be", "family": "dipole layers between amorphous silica and largely crystalline hafnia", "design": {"dopant": "Be", "codopant": "V", "share": 75}, "added_cations_1e14_per_cm2": {"Be": 1.81, "V": 5.44}, "method": "Learned potentials made this structure. NEP89 quenched the two films, and PET-MAD relaxed them, and then, with every mass set to 25 u, melted the middle of the stack at 5000 K, held it at 3200 K for 4.5 ps, cooled it to 1400 K in 9 ps and then to 100 K, and relaxed it. r²SCAN at 500 eV (PAW, Γ point, dipole correction) then relaxed it for up to 12 steps, towards 0.12 eV/Å. Atoms tagged 0 stayed where the potentials put them, and those tagged 2 moved as one body. The undoped stacks' and crystalline oxides' values were calculated beforehand in the DFT code, with the same PAW files. A threshold shift is the vacuum step of a blank, which is the same stack with a layer of HfO₂, less this stack's.", "check_against_measurements": "This method missed its check: for six elements, differences between mean shifts were 0.32 V off, where 0.25 was allowed and predicting no change gives 0.44. That supports a large change's direction, and not its size. The other quantities are unchecked. No measured shift was compared for Be. No measured shift was compared for V.", "limits": "There is no silicon channel, gate metal or fixed charge, and the layer was put at the interface by hand. The potentials have no explicit long-range electrostatics. PET-MAD's energies favour large dipoles more than r²SCAN's do, so it probably exaggerates differences between layers. The slab's free faces can set its gap. The melt's height is fixed by an assumed volume for each oxide, which the added thickness mostly repeats.", "note": "This is one small glass. Its step scatters from glass to glass by 0.6 to 1.2 V, depending on the layer, so only the mean of many is a prediction. A state's shares are as the DFT code divides it among the atoms, and another division would give other shares.", "zero_of_the_shifts": "The blank only adds HfO₂ to HfO₂, which should shift nothing, yet its vacuum step lies 0.26 ± 0.05 V from that of the stack with no layer, for an unknown cause. So the zero of these shifts is unsure by about that much, and those from the blank were mostly more negative than the measured ones.", "threshold_shift_of_all_cells_V": {"mean": 0.0, "standard_error": 0.072, "cells": 127, "mean_from_the_stack_with_no_layer": 0.265}, "r2SCAN": {"vacuum_step_hafnia_less_silica_eV": -1.081, "slab_gap_eV": 1.884, "highest_filled_state_shares": {"O": 0.95, "Si": 0.0, "Hf": 0.04, "V": 0.01, "Be": 0.0}, "lowest_empty_state_shares": {"O": 0.27, "Si": 0.02, "Hf": 0.0, "V": 0.7, "Be": 0.0}, "threshold_shift_V": -0.527, "largest_force_left_eV_per_angstrom": 0.114, "dopants": {"Be": {"effective_coordination_number": 3.35, "oxygen_bond_angstrom": 1.584, "share_of_its_oxygens_on_Si": 0.14, "share_of_its_oxygens_on_Hf": 0.71}, "V": {"effective_coordination_number": 3.75, "oxygen_bond_angstrom": 1.713, "share_of_its_oxygens_on_Si": 0.26, "share_of_its_oxygens_on_Hf": 0.61}}, "Si_O_Si_bridges": 42, "oxygens_on_one_Si": 12, "O_O_bonds": 0}, "structure_from_the_learned_potentials": {"cell_angstrom": [10.5, 10.5, 29.0], "elements": "O O O Si O Si O Si O O O Si Si O Si O Si O O Si O O O Si Si O O O Si Si O Si O Si O Si O Si O Si O O Si O Si O O O O Si O O O O O O O O O O Si O Si O Si O O O O O Si O Hf Hf O Hf O O O O O O Hf O Hf Hf O Hf O Hf O O O O O Hf Hf Hf O O Hf O Hf O O O O Hf Hf O O O Hf O O O Hf O O Hf O O O Hf O O O O O O Hf O Hf O O O Hf O O Hf O O Hf O O O O O V O O O O O V O Be O V O V O O V O Be O O V", "tags": "1110100110100011111010010000001110010101011001001011010100111100100011102221121221221211112211121112121211212121221211222122212121112122121212211111111111111111111111111", "positions_angstrom": [[2.374, 5.488, 9.561], [1.151, 4.201, 16.439], [4.535, 0.183, 9.624], [3.048, 6.274, 8.307], [5.876, 6.039, 9.786], [3.704, 4.766, 5.842], [3.866, 1.414, 7.352], [4.109, 10.392, 13.074], [9.314, 2.474, 14.289], [5.513, 8.206, 5.227], [1.327, 2.655, 13.533], [8.765, 9.824, 6.16], [5.03, 0.634, 8.169], [2.208, 0.648, 5.403], [9.689, 7.393, 10.374], [5.388, 10.215, 12.034], [5.671, 7.35, 8.857], [8.526, 10.242, 11.363], [8.46, 1.696, 9.684], [8.962, 6.721, 6.351], [2.106, 7.602, 12.485], [8.94, 5.704, 7.63], [10.147, 10.12, 5.315], [2.581, 8.732, 11.413], [7.987, 1.631, 8.146], [7.657, 6.452, 5.38], [0.04, 3.918, 8.788], [5.44, 9.821, 7.277], [5.764, 9.775, 5.67], [8.961, 4.293, 8.427], [2.724, 10.166, 12.179], [5.126, 9.504, 10.597], [0.167, 0.33, 9.7], [3.611, 1.467, 5.752], [2.461, 5.691, 5.239], [2.905, 6.687, 13.568], [8.666, 0.412, 7.349], [1.07, 4.209, 12.881], [1.766, 6.825, 7.485], [0.693, 9.473, 8.979], [6.324, 6.992, 7.424], [8.037, 4.47, 9.742], [4.452, 2.659, 14.51], [6.371, 1.542, 8.219], [6.106, 6.777, 5.819], [10.044, 1.766, 11.812], [8.414, 3.063, 7.497], [5.112, 5.533, 5.416], [10.002, 8.379, 9.13], [1.471, 6.856, 5.876], [4.077, 8.328, 10.975], [6.187, 8.688, 9.661], [4.819, 0.511, 5.075], [10.5, 6.034, 10.325], [8.879, 8.308, 6.756], [7.632, 6.326, 17.613], [3.632, 4.993, 7.462], [3.628, 3.132, 5.429], [1.81, 8.874, 9.995], [1.246, 3.973, 11.282], [9.444, 0.856, 10.595], [8.139, 7.032, 10.391], [1.202, 9.896, 5.822], [1.726, 8.403, 5.342], [7.27, 5.667, 10.532], [1.096, 9.805, 7.426], [4.09, 7.516, 8.505], [7.354, 10.024, 5.343], [7.133, 1.262, 13.755], [4.884, 3.811, 13.513], [0.938, 4.799, 9.919], [10.402, 6.494, 5.609], [4.114, 9.412, 23.491], [9.371, 9.407, 23.503], [5.261, 0.659, 23.925], [2.883, 5.211, 16.156], [2.62, 9.044, 17.838], [0.334, 2.407, 22.106], [0.381, 1.376, 16.072], [5.586, 5.911, 22.106], [5.257, 4.162, 23.92], [4.414, 3.637, 19.82], [4.11, 5.908, 23.49], [8.117, 2.407, 21.92], [6.02, 5.397, 13.73], [1.452, 0.659, 22.388], [7.027, 4.212, 20.38], [3.078, 9.409, 19.716], [7.7, 10.038, 18.004], [8.503, 2.806, 19.781], [0.337, 9.409, 22.108], [8.112, 5.911, 21.919], [1.669, 3.995, 20.159], [9.356, 4.693, 19.511], [4.241, 0.665, 19.318], [1.447, 7.658, 22.384], [3.87, 9.19, 16.265], [6.092, 0.777, 18.342], [1.822, 0.582, 20.298], [2.821, 0.664, 23.864], [9.519, 0.761, 17.563], [0.014, 7.653, 23.918], [3.857, 5.78, 19.787], [5.256, 7.659, 23.922], [8.066, 1.428, 16.356], [5.636, 2.391, 15.609], [8.075, 0.659, 23.882], [8.192, 9.472, 19.852], [4.111, 2.408, 23.493], [4.08, 7.706, 19.973], [2.86, 5.905, 21.901], [9.326, 7.646, 19.678], [1.448, 4.157, 22.386], [2.866, 9.42, 21.903], [6.731, 0.378, 20.275], [5.592, 9.412, 22.111], [2.964, 2.231, 19.848], [6.938, 7.807, 20.286], [2.817, 4.16, 23.859], [9.369, 2.405, 23.503], [0.332, 5.906, 22.103], [2.065, 2.441, 18.032], [8.071, 7.66, 23.876], [6.702, 4.16, 22.402], [0.014, 4.156, 23.921], [9.876, 2.696, 18.211], [2.864, 2.407, 21.902], [5.668, 5.548, 18.92], [2.818, 7.661, 23.854], [0.385, 6.455, 17.95], [0.637, 4.361, 18.422], [10.362, 9.382, 17.984], [9.366, 5.905, 23.502], [5.116, 7.723, 16.981], [8.071, 4.158, 23.876], [8.121, 9.417, 21.92], [7.701, 6.071, 19.598], [0.018, 0.656, 23.923], [1.432, 7.978, 20.112], [6.706, 0.66, 22.405], [7.044, 5.331, 12.067], [5.591, 2.409, 22.112], [6.701, 7.66, 22.403], [3.191, 3.202, 15.435], [4.082, 9.337, 14.277], [4.981, 5.172, 16.094], [10.23, 10.35, 13.715], [5.2, 10.425, 16.845], [7.294, 2.227, 15.006], [2.2, 5.176, 13.549], [2.817, 0.717, 16.11], [10.069, 8.126, 11.796], [7.552, 4.043, 14.525], [2.709, 7.002, 15.189], [1.934, 2.066, 16.343], [4.037, 1.384, 13.648], [8.988, 4.037, 13.971], [9.228, 0.818, 19.646], [9.139, 9.284, 12.713], [10.107, 4.715, 13.267], [0.289, 7.905, 18.785], [2.797, 5.478, 18.122], [4.463, 6.54, 13.272], [10.449, 1.582, 13.485], [6.788, 6.714, 15.138], [5.862, 3.918, 19.289], [7.966, 8.586, 13.484], [6.801, 2.667, 18.584], [6.146, 6.427, 16.657]]}, "structure_after_r2SCAN": {"cell_angstrom": [10.5, 10.5, 29.0], "elements": "O O O Si O Si O Si O O O Si Si O Si O Si O O Si O O O Si Si O O O Si Si O Si O Si O Si O Si O Si O O Si O Si O O O O Si O O O O O O O O O O Si O Si O Si O O O O O Si O Hf Hf O Hf O O O O O O Hf O Hf Hf O Hf O Hf O O O O O Hf Hf Hf O O Hf O Hf O O O O Hf Hf O O O Hf O O O Hf O O Hf O O O Hf O O O O O O Hf O Hf O O O Hf O O Hf O O Hf O O O O O V O O O O O V O Be O V O V O O V O Be O O V", "tags": "1110100110100011111010010000001110010101011001001011010100111100100011102221121221221211112211121112121211212121221211222122212121112122121212211111111111111111111111111", "positions_angstrom": [[2.39, 5.476, 9.559], [1.178, 4.105, 16.28], [4.536, 0.165, 9.616], [3.048, 6.274, 8.307], [5.868, 6.022, 9.785], [3.704, 4.766, 5.842], [3.866, 1.414, 7.352], [4.114, 10.312, 13.013], [9.33, 2.5, 14.233], [5.513, 8.206, 5.227], [1.357, 2.699, 13.509], [8.765, 9.824, 6.16], [5.03, 0.634, 8.169], [2.208, 0.648, 5.403], [9.661, 7.42, 10.364], [5.414, 10.168, 12.005], [5.671, 7.333, 8.855], [8.616, 10.234, 11.358], [8.495, 1.682, 9.674], [8.962, 6.721, 6.351], [2.122, 7.559, 12.44], [8.94, 5.704, 7.63], [10.147, 10.12, 5.315], [2.587, 8.692, 11.363], [7.987, 1.631, 8.146], [7.657, 6.452, 5.38], [0.04, 3.918, 8.788], [5.44, 9.821, 7.277], [5.764, 9.775, 5.67], [8.961, 4.293, 8.427], [2.728, 10.132, 12.11], [5.14, 9.478, 10.568], [0.252, 0.378, 9.717], [3.611, 1.467, 5.752], [2.461, 5.691, 5.239], [2.963, 6.695, 13.527], [8.666, 0.412, 7.349], [1.066, 4.264, 12.908], [1.766, 6.825, 7.485], [0.691, 9.497, 8.982], [6.324, 6.992, 7.424], [8.039, 4.46, 9.74], [4.514, 2.548, 14.454], [6.371, 1.542, 8.219], [6.106, 6.777, 5.819], [10.076, 1.799, 11.824], [8.414, 3.063, 7.497], [5.112, 5.533, 5.416], [9.941, 8.476, 9.168], [1.471, 6.856, 5.876], [4.088, 8.3, 10.94], [6.204, 8.674, 9.637], [4.819, 0.511, 5.075], [10.509, 6.096, 10.197], [8.879, 8.308, 6.756], [7.704, 6.232, 17.456], [3.632, 4.993, 7.462], [3.628, 3.132, 5.429], [1.803, 8.819, 9.956], [1.204, 4.072, 11.308], [9.502, 0.879, 10.599], [8.121, 7.021, 10.38], [1.202, 9.896, 5.822], [1.726, 8.403, 5.342], [7.265, 5.651, 10.529], [1.096, 9.805, 7.426], [4.09, 7.516, 8.505], [7.354, 10.024, 5.343], [7.182, 1.305, 13.574], [4.949, 3.678, 13.437], [0.933, 4.827, 9.898], [10.402, 6.494, 5.609], [4.137, 9.279, 23.316], [9.394, 9.274, 23.328], [5.284, 0.526, 23.75], [2.903, 5.113, 16.008], [2.618, 8.874, 17.702], [0.358, 2.274, 21.932], [0.416, 1.291, 15.853], [5.609, 5.778, 21.931], [5.28, 4.029, 23.745], [4.458, 3.499, 19.638], [4.133, 5.776, 23.315], [8.14, 2.275, 21.745], [6.011, 5.316, 13.71], [1.475, 0.526, 22.214], [7.05, 4.065, 20.202], [3.112, 9.288, 19.561], [7.736, 9.921, 17.829], [8.522, 2.656, 19.602], [0.36, 9.276, 21.933], [8.135, 5.778, 21.744], [1.686, 3.859, 19.992], [9.377, 4.553, 19.342], [4.262, 0.541, 19.14], [1.47, 7.525, 22.21], [3.861, 9.0, 16.14], [6.105, 0.647, 18.145], [1.856, 0.454, 20.124], [2.844, 0.531, 23.689], [9.565, 0.61, 17.392], [0.037, 7.521, 23.743], [3.919, 5.65, 19.624], [5.279, 7.527, 23.747], [8.121, 1.247, 16.146], [5.685, 2.245, 15.556], [8.098, 0.527, 23.707], [8.193, 9.332, 19.676], [4.134, 2.276, 23.318], [4.112, 7.575, 19.819], [2.883, 5.773, 21.726], [9.361, 7.531, 19.466], [1.471, 4.024, 22.211], [2.889, 9.287, 21.728], [6.744, 0.243, 20.086], [5.615, 9.279, 21.936], [2.999, 2.108, 19.686], [6.968, 7.667, 20.112], [2.84, 4.028, 23.684], [9.392, 2.272, 23.328], [0.355, 5.773, 21.928], [2.047, 2.317, 17.887], [8.094, 7.527, 23.701], [6.725, 4.027, 22.227], [0.037, 4.023, 23.746], [9.889, 2.555, 18.027], [2.887, 2.274, 21.727], [5.726, 5.402, 18.711], [2.841, 7.528, 23.679], [0.449, 6.318, 17.792], [0.644, 4.217, 18.26], [10.405, 9.247, 17.752], [9.389, 5.772, 23.327], [5.146, 7.589, 16.94], [8.094, 4.026, 23.701], [8.144, 9.284, 21.745], [7.741, 5.93, 19.437], [0.041, 0.524, 23.748], [1.443, 7.87, 19.946], [6.729, 0.528, 22.23], [7.066, 5.287, 12.058], [5.614, 2.277, 21.937], [6.724, 7.528, 22.228], [3.261, 3.091, 15.382], [4.061, 9.196, 14.15], [5.022, 5.096, 15.882], [10.333, 10.353, 13.646], [5.223, 10.22, 16.693], [7.343, 2.163, 14.898], [2.242, 5.176, 13.595], [2.846, 0.577, 16.036], [10.047, 8.046, 11.831], [7.567, 4.02, 14.557], [2.808, 7.008, 15.152], [1.981, 1.945, 16.2], [4.031, 1.28, 13.625], [9.001, 4.078, 14.012], [9.262, 0.676, 19.467], [9.195, 9.285, 12.722], [10.13, 4.786, 13.355], [0.342, 7.785, 18.593], [2.868, 5.346, 17.965], [4.49, 6.468, 13.165], [10.505, 1.596, 13.5], [6.803, 6.696, 15.035], [5.904, 3.775, 19.1], [7.994, 8.708, 13.547], [6.836, 2.534, 18.385], [6.191, 6.332, 16.554]]}, "run_times": ["melt and quench of 2 cells with the learned potential PET-MAD, 64 runs (169 atoms): 3,076 to 5,686 s each on 4 vCPUs (AMD EPYC, Intel Xeon).", "r²SCAN relaxation, 127 runs (169 atoms): 107 to 1,197 s each on 16 vCPUs (AMD EPYC, Intel Xeon).", "HSE06 single point, 4 runs (169 atoms): 589 to 665 s each on 16 vCPUs (AMD EPYC)."]}